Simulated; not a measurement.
{"formula": "CaV2O6", "space_group": "C2/m", "property": "relaxed structure and ground state", "method": {"name": "PBE+U (U = 2.4 eV on V)", "program": "dft", "in_general": "The crystal is relaxed with density functional theory in a plane-wave PAW code, using PBE+U, with spin. That is PBE, a GGA functional, with Dudarev's U of 2.4 eV on V, 2.8 eV on Cr, 3.9 eV on Mn, 3.5 eV on Fe, 3.32 eV on Co, 6.2 eV on Ni, 4.38 eV on Mo and 6.2 eV on W. DFT starts from a learned potential's guess (PET-MAD or PET-OMat) where that lies near the starting structure, and from the starting structure too where the guess goes far. A few collinear magnetic orders are tried wherever a moment survives, and the relaxation keeps the starting symmetry unless such an order, or an order of the orbitals, lowers it. All this is at 0 K, for perfectly ordered crystals, without zero-point energy, spin–orbit coupling or long-range dispersion forces. Each U acts on the metal's d orbitals, made orthogonal to its neighbours' orbitals. The values are those that Wang et al. use (2021, Sci. Rep. 11, 15496), but we refitted V's, Cr's and Fe's to measured enthalpies, since theirs act on other orbitals and are too strong on these. With a U the d electrons can settle in several states, so the DFT code searches for the lowest within the cell. Where its orbitals have less symmetry than the crystal, the atoms are free to follow.", "caveats": ["The reference energies of O₂, F₂, Cl₂ and each metal with a U, and most values of U, were fitted to measured formation enthalpies, which may have included this crystal's."]}, "values": {"volume_Å3_per_atom": 15.68, "density_g_per_cm3": 2.8, "formation_energy_eV_per_atom": -2.716, "band_gap_eV": 2.87, "least_direct_gap_eV": 2.96, "magnetic_order": "none"}, "structure": {"cell": {"a": 10.852, "b": 3.666, "c": 7.217, "beta": 100.64}, "sites": [["Ca", "2a", 0, 0, 0], ["V", "4i", 0.254, 0, 0.6774], ["O", "4i", 0.1277, 0, 0.7707], ["O", "4i", 0.2364, 0, 0.3967], ["O", "4i", 0.3827, 0, 0.8504]], "relaxed_in": "PBE+U (U = 2.4 eV on V)", "starting_structure": "a calculated one from the Materials Project", "before_relaxation": {"space_group": "C2/m", "cell": {"a": 10.053, "b": 3.643, "c": 7.138, "beta": 104.05}, "sites": [["Ca", "2a", 0, 0, 0], ["V", "4i", 0.2327, 0, 0.6695], ["O", "4i", 0.0832, 0, 0.723], ["O", "4i", 0.2498, 0, 0.3978], ["O", "4i", 0.3567, 0, 0.8769]]}}, "notes_on_the_results": {"notes": ["Relaxed CaV₂O₆: space group C2/m, 9 atoms in the primitive cell, 15.68 Å³ per atom, 2.80 g/cm³", "Neighbours: Ca has 6 O (2 at 2.35 and 4 at 2.37 Å) [CaO₆ octahedron, angles 79 to 101°]. V has 5 O (2 at 1.63 to 1.69 and 3 at 1.92 to 2.00 Å, the nearest two 110° apart). O1 has 1 V at 1.63 Å and 1 Ca at 2.35 Å. O2 has 3 V (2 at 1.92 and 1 at 2.00 Å). O3 has 1 V at 1.69 Å and 2 Ca at 2.37 Å. The shortest V–V distance is 3.14 Å, Ca–Ca 3.67 Å and Ca–V 3.69 Å.", "DFT ends in this structure both from the starting structure and from a learned potential's guess.", "Formation energy: −2.716 eV per atom, from fcc Ca (space group Fm-3m), V's fitted energy and O₂'s fitted energy.", "Magnetism: no moments survive from a start with parallel spins.", "Occupations of the d shells' natural orbitals, out of 1 for each spin, with U = 2.4 eV on V: V, 0.38, 0.36, 0.33, 0.31, 0.24 in both spins.", "Band gap (PBE+U): 2.87 eV, indirect, from the zone-boundary point k = (0, 0, 0.5) to the zone-boundary point k = (0.5, 0.5, 0). The least direct gap is 2.96 eV, at the zone-boundary point k = (0, 0, 0.5). Here k is in the reciprocal axes of the conventional cell."]}, "run_times": {"this_calculation": ["PBE+U single point, 3 runs (9 atoms): from 15 s (80 k-points, spin-polarised) to 16 s (300 k-points) on 4 vCPUs (Intel Xeon), summing to 46 s.", "PBE+U relaxation, 3 runs (9 atoms): from 7 s (60 k-points, 8 steps) to 14 s (48 k-points, 2 steps) on 4 vCPUs, summing to 29 s.", "PBE+U single point with band energies, 3 runs (9 atoms, 300 k-points): from 7 s (bands at 37 k-points) to 16 s (bands at 54 k-points) on 4 vCPUs, summing to 34 s.", "Together these used 7.3 vCPU-minutes."]}}